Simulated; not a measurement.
{"formula": "CoN2Se2", "space_group": "C2/m", "property": "phonon spectrum", "method": {"name": "harmonic phonons by finite displacements in r²SCAN+rVV10", "program": "Our DFT code for the forces and phonopy 4.13 for the interpolation, with our own scripts for the force constants and sums", "known_error": "In our tests of r²SCAN, 11 of 136 crystals with a measured structure had an imaginary mode, and in 7 crystals whose lowest mode was at 20i to 73i cm⁻¹, VASP's lay within 9 cm⁻¹ of it."}, "notes": ["The force constants are from frozen waves at 6 distinct wavevectors, on a superlattice that is at least 6 Å across.", "The electrons are smeared by 0.15 eV, which weakens any anomaly that comes from the Fermi surface.", "The zone's boundary is listed only where a wave doubles the cell.", "In a metal an imaginary mode can depend on the functional: in our test on a compound without moments, one of about 70i cm⁻¹ in r²SCAN was a real 75 in PBEsol.", "The k-points can move a metal's low modes far: in our tests a denser mesh raised one by half in one metal, and made a large imaginary one real in another.", "The dispersion's lines are in the reciprocal axes of the conventional cell, and run from Γ up to the wave that doubles the primitive cell. A point with * is interpolated, which is least sure for the lowest branches, and can make a real mode imaginary. On a superlattice under 10 Å across, a low mode with * can be off by half or more, as one was in our test of HfVGe.", "A negative frequency is an imaginary one.", "Wavevectors q are in the reciprocal axes of the conventional cell."], "caution": "Some of these results are doubtful; see the notes after them.", "values": {"has_imaginary_modes": true, "most_imaginary_frequency_cm-1": -101, "most_imaginary_at": "q = (1/2, 1/2, 0)", "highest_frequency_cm-1": 2398, "optical_frequencies_at_gamma_cm-1": [43, 44, 62, 70, 98, 151, 151, 195, 196, 200, 219, 2398], "frequencies_at_zone_boundary_cm-1": {"q = (1/2, 1/2, 0)": [-101, 60, 63, 80, 88, 96, 118, 150, 153, 173, 193, 212, 229, 244, 2396], "q = (1/2, 1/2, 1/2)": [-101, 59, 61, 81, 88, 96, 119, 150, 153, 173, 193, 212, 229, 244, 2396], "q = (1, 0, 0)": [-96, 61, 64, 65, 96, 100, 118, 153, 156, 172, 193, 212, 229, 245, 2398], "q = (1, 0, 1/2)": [-96, 52, 62, 75, 93, 96, 122, 153, 156, 172, 193, 212, 229, 245, 2398], "q = (0, 0, 1/2)": [-7, 12, 22, 41, 41, 64, 67, 98, 151, 151, 195, 196, 200, 219, 2398]}, "dispersion_cm-1": {"(ζ, 0, 0)": {"ζ = 0": [0, 0, 0, 43, 44, 62, 70, 98, 151, 151, 195, 197, 200, 219, 2398], "ζ = 1/4*": [16, 24, 45, 47, 58, 69, 72, 111, 144, 151, 180, 202, 214, 224, 2398], "ζ = 1/2*": [-37, 45, 54, 55, 80, 82, 95, 132, 139, 151, 183, 214, 214, 238, 2398], "ζ = 3/4*": [-81, 58, 59, 62, 92, 93, 112, 149, 152, 162, 189, 212, 225, 244, 2398], "ζ = 1": [-96, 61, 64, 65, 96, 100, 118, 153, 156, 172, 193, 212, 229, 245, 2398]}, "(0, ζ, 0)": {"ζ = 0": [0, 0, 0, 43, 44, 62, 70, 98, 151, 151, 195, 197, 200, 219, 2398], "ζ = 1/4*": [40, 44, 65, 74, 83, 84, 95, 106, 138, 150, 163, 214, 220, 225, 2397], "ζ = 1/2*": [-75, 53, 73, 91, 95, 115, 120, 128, 139, 165, 180, 219, 236, 242, 2396], "ζ = 3/4*": [-27, 58, 69, 75, 94, 122, 124, 144, 149, 152, 167, 221, 242, 245, 2397], "ζ = 1": [-96, 61, 64, 65, 96, 100, 118, 153, 156, 172, 193, 212, 229, 245, 2398]}, "(0, 0, ζ)": {"ζ = 0": [0, 0, 0, 43, 44, 62, 70, 98, 151, 151, 195, 197, 200, 219, 2398], "ζ = 1/8*": [-3, 4, 8, 43, 44, 62, 70, 98, 151, 151, 195, 197, 200, 219, 2398], "ζ = 1/4*": [-5, 8, 15, 42, 43, 63, 69, 98, 151, 151, 195, 196, 200, 219, 2398], "ζ = 3/8*": [-7, 11, 20, 41, 42, 64, 68, 98, 151, 151, 195, 196, 200, 219, 2398], "ζ = 1/2": [-7, 12, 22, 41, 41, 64, 67, 98, 151, 151, 195, 196, 200, 219, 2398]}}, "density_of_states": {"bin_width_cm-1": 200, "percent_of_modes": [68, 20, 0, 0, 0, 0, 0, 0, 0, 0, 0, 7], "percent_imaginary": 5.0}, "mean_frequency_cm-1": null, "zero_point_energy_meV_per_atom": null, "vibrational_entropy_J_per_K_mol_atoms": null, "isochoric_heat_capacity_J_per_K_mol_atoms": null}, "structure": {"cell": {"a": 5.767, "b": 3.32, "c": 9.955, "beta": 93.82}, "sites": [["Co", "2a", 0, 0, 0], ["N", "4i", 0.0298, 0, 0.4489], ["Se", "4i", 0.3171, 0, 0.862]], "relaxed_in": "r²SCAN+rVV10", "starting_structure": "a calculated one from the Alexandria database"}, "ground_state": {"method": "r²SCAN+rVV10", "program": "our DFT code", "energy_above_hull_meV_per_atom": 89, "magnetic_order": "none"}, "notes_on_the_results": {"notes": ["The imaginary modes weren't calculated again with more k-points, although too few can make one where the bands are steep.", "There are imaginary modes at 5 of the 6 wavevectors that were calculated. The lowest calculated mode is 101i cm⁻¹ at q = (1/2, 1/2, 0). It has 52% of its kinetic energy on Co and 47% on Se. Co moves furthest. So the crystal, as calculated, would distort at 0 K, unless zero-point motion prevents it. Heat can make such a structure stable, which harmonic phonons can't show.", "The sums over the modes don't count as values, since they need every mode to be real. With every imaginary mode, which is 5.0% of all, taken as a real one of the same size, the sums over the zone give a mean frequency of 281 cm⁻¹, a zero-point energy of 52.3 meV per atom, and at 298 K an entropy of 37.9 and a heat capacity of 22.4 J/(K·mol of atoms). The lowest gap in the spectrum runs from 246 to 2396 cm⁻¹."]}, "run_times": {"this_property": ["Our DFT code, r²SCAN+rVV10 single point, 49 runs: from 17 s to 87 s (both of those: 10 atoms, 576 k-points) on 16 vCPUs, summing to 36 min.", "phonopy, phonon spectrum and thermal properties from given force constants (5 atoms): 1 s on 4 vCPUs (AMD EPYC).", "phonopy, phonon density of states from given force constants (5 atoms): 1 s on 4 vCPUs (AMD EPYC).", "phonopy, phonon dispersion from given force constants (5 atoms): 1 s on 4 vCPUs (AMD EPYC).", "Together these used 9.7 vCPU-hours."]}}